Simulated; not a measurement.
{"formula": "Cs4Co3F10", "space_group": "P-1", "property": "magnetic ground state among collinear orders", "method": {"name": "r²SCAN+U (U = 2.3 eV on Co)", "program": "dft", "known_error": "On oxides and halides with a U in our tests, it told rightly whether a magnet has a net moment or is an antiferromagnet in 158 of 184, missed measured ordered moments by 0.3 μB on average, and gave an order to 10 of 11 that really have none. Its competing phases and elements may have used any of our builds. Put on one zero, their energies agreed within 0.13 meV per atom in nine of ten, but about one magnetic run in fifty ended in another state."}, "notes": ["The moments are spins alone, and a site's is that within a sphere whose radius is about 0.4 of its atom's shortest bond.", "A label such as Co1 counts that element's sites, in the structure's order.", "The crystal's structure is within 0.1 Å of space group Cmce.", "In our tests on five chlorides and bromides, the gap in r²SCAN with a U was up to 1.5 eV too narrow. We have tested no fluoride, whose gap may be several eV too narrow.", "With a U, an order of the d orbitals can distort a crystal far more than it really does."], "caution": "Some of these results are doubtful; see the notes after them.", "structure": {"cell": {"a": 6.204, "b": 7.9, "c": 13.872, "alpha": 90.07, "beta": 90.06, "gamma": 113.01}, "sites": [["Cs", "2i", 0.0432, 0.0869, 0.3614], ["Cs", "2i", 0.2417, 0.4882, 0.1096], ["Cs", "2i", 0.2551, 0.5107, 0.6094], ["Cs", "2i", 0.4567, 0.9122, 0.8602], ["Co", "1a", 0, 0, 0], ["Co", "1f", 0.5, 0, 0.5], ["Co", "2i", 0.1226, 0.2406, 0.8459], ["Co", "2i", 0.3786, 0.7579, 0.3451], ["F", "2i", 0.0221, 0.0492, 0.1456], ["F", "2i", 0.115, 0.8001, 0.0377], ["F", "2i", 0.1334, 0.7702, 0.2507], ["F", "2i", 0.1848, 0.8019, 0.4625], ["F", "2i", 0.2449, 0.4902, 0.3549], ["F", "2i", 0.2525, 0.5092, 0.8542], ["F", "2i", 0.3148, 0.1982, 0.9622], ["F", "2i", 0.3622, 0.2311, 0.7479], ["F", "2i", 0.3838, 0.1988, 0.5373], ["F", "2i", 0.4759, 0.9515, 0.6459]], "relaxed_in": "r²SCAN+U (U = 2.3 eV on Co)", "starting_structure": "a measured one from the Crystallography Open Database"}, "values": {"magnetic_order": "ferrimagnetic", "kind_of_order_is_decided_in_this_method": true, "net_moment_μB_per_formula_unit": 0.0, "site_moments_μB": {"Co1": 2.63, "Co2": -2.64, "Co3": 2.59, "Co4": -2.59, "F1": 0.05, "F10": -0.05, "F5": -0.04, "F6": 0.04, "F2": 0.06, "F9": -0.06, "F7": 0.06, "F4": -0.06}, "list_of_orders": [{"order": "spins opposed in none of the Co1–Co3 pairs at 2.76 Å, none of the Co2–Co4 pairs at 2.77 Å, all of the Co3–Co4 pairs at 4.09 Å and all of the Co3–Co3 pairs at 6.47 Å", "energy_meV_per_magnetic_atom": -10.0}, {"order": "the ground state's order (spins opposed in none of the Co1–Co3 pairs at 2.76 Å, none of the Co2–Co4 pairs at 2.77 Å, all of the Co3–Co4 pairs at 4.09 Å and none of the Co3–Co3 pairs at 6.47 Å)", "energy_meV_per_magnetic_atom": -10.0}, {"order": "spins opposed in half of the Co1–Co3 pairs at 2.76 Å, none of the Co2–Co4 pairs at 2.77 Å, all of the Co3–Co4 pairs at 4.09 Å and all of the Co3–Co3 pairs at 6.47 Å", "energy_meV_per_magnetic_atom": -9.6}, {"order": "parallel spins", "energy_meV_per_magnetic_atom": 0}]}, "ground_state": {"method": "r²SCAN+U", "program": "dft", "energy_above_hull_meV_per_atom": 0}, "notes_on_the_results": {"notes": ["By their coarse meshes of k-points, the list's energies can be several meV off.", "The crystal's relaxation began in space group Cmce with 34 atoms in the primitive cell, and didn't keep that symmetry.", "Its opposed Co moments are equal, as in an antiferromagnet, and it counts as ferrimagnetic only because no symmetry relates their sites. Spins are parallel out to 2.78 Å, and opposed in all of the Co3–Co4 pairs at 4.08 Å and in none of the Co3–Co3 pairs at 5.53 Å. The pairs that F bridges at over 140° are Co–F–Co at 4.08 Å (175°), all opposed.", "This is the lowest state found from 44 collinear starts. The list's distances and energies, per Co, are from rougher runs with fewer k-points, on the structure relaxed from parallel spins. With the two compared states relaxed and with the full k-points, this state lies 10.1 meV per Co below parallel spins. The list leaves out further states, from −9.3 up.", "The electrons with a U may settle in several states, and this is the lowest that a search found in this cell. The orbitals with a U have less symmetry than the starting structure, and the atoms were free to follow."]}}